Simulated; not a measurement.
{"formula": "Ba2B2O5", "space_group": "P2_1/c", "property": "Bader charges", "method": {"name": "r²SCAN, with Bader's analysis of the density", "program": "our DFT code", "known_error": "In our tests on over 100 crystals, our DFT code's and VASP's mean charges of an element differed by 0.01 e in the median, and by about 0.3 e at most, in perchlorates, where our DFT code's match a calculation with all the electrons."}, "notes": ["Sites are numbered by element in the order of the structure's list, and are given only where an element's atoms differ by 0.05 e or more.", "A Bader charge is not an oxidation state: in a salt it's usually smaller, and in an alloy it also counts how the atoms share the space.", "Our own script averages the atoms' charges, and gives any maximum of the density on a bond between two like atoms of a non-metal or metalloid to those atoms.", "The remaining notes are on the crystal's structure and ground state.", "The gap in r²SCAN is typically 20 to 30% too narrow, by our tests."], "values": {"mean_charges_e": {"Ba": 1.64, "B": 2.4, "O": -1.61}, "charges_of_unlike_sites_e": {"O1": -1.6, "O2": -1.61, "O3": -1.66, "O4": -1.6, "O5": -1.59}, "mean_basin_volumes_Å3": {"Ba": 25.4, "B": 1.8, "O": 17.7}}, "structure": {"cell": {"a": 8.467, "b": 5.517, "c": 12.229, "beta": 92.04}, "sites": [["Ba", "4e", 0.1164, 0.0337, 0.3661], ["Ba", "4e", 0.3793, 0.5761, 0.1531], ["B", "4e", 0.1604, 0.0334, 0.079], ["B", "4e", 0.3354, 0.5598, 0.4048], ["O", "4e", 0.1056, 0.6103, 0.6598], ["O", "4e", 0.1483, 0.2222, 0.5731], ["O", "4e", 0.2433, 0.6033, 0.4982], ["O", "4e", 0.3555, 0.1615, 0.8603], ["O", "4e", 0.3904, 0.7329, 0.8586]], "relaxed_in": "r²SCAN", "starting_structure": "a calculated one from the Materials Project"}, "ground_state": {"method": "r²SCAN", "program": "our DFT code", "energy_above_hull_meV_per_atom": 4, "magnetic_order": "none"}, "run_times": {"this_property": ["Our DFT code, r²SCAN single point with Bader charges (36 atoms, 72 k-points): 30 s on 16 vCPUs (AMD EPYC)."]}}